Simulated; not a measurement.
{"formula": "MoPt2Ge2Si", "space_group": "Pmc2_1", "property": "orbital make-up of the electronic states", "method": {"name": "r²SCAN, with Löwdin's projections of the states", "program": "our DFT code", "known_error": "In our tests on 61 crystals, our DFT code and VASP agreed within 0.05 eV on a centre and 1 point on a share nine times in ten, but another choice of orbitals often changes a share by 10 to 60% of itself, and typically moves a centre by 0.1 eV, or by 0.3 for an early metal's d and 0.7 for a metal's p."}, "notes": ["Our DFT code projects the states on free atoms' orbitals, made orthogonal by Löwdin's method, and our own script averages over energy, so counts and shares are approximate.", "A shell's centre is the mean energy of the middle 80% of its filled states, over all its element's atoms, and its marks are the means around their 10% and 90% points. Its count includes its share of the bonds, so a formally empty shell has one too.", "Energies are from the Fermi level, and states are counted down to −12 eV, or −17 for Mo 4d, Ge 4s, Ge 4p and Si 3p. A shell may have gaps between its marks, so its centre is a mean and needn't be a level. Weight in a distant band can pull a mark far out, and the centre too.", "Densities of states are of both spins, and are converged to about 5%, except beside narrow peaks and in dips. Those at the Fermi level are averaged over about 0.1 eV, so beside a steep edge they take in its tail.", "The rest of the states lies in shells that aren't named, such as most elements' outer s, or in no orbital, as between the atoms. Most metals' empty p shells aren't projected on, so their neighbours' counts and shares take in part of that weight.", "These states are calculated without spin–orbit coupling, which would split Pt 5d."], "values": {"filled_shells": {"Mo 4d": {"electrons_per_atom": 5.6, "centre_eV": -2.87, "lower_mark_eV": -6.8, "upper_mark_eV": -0.9}, "Pt 5d": {"electrons_per_atom": 8.9, "centre_eV": -4.36, "lower_mark_eV": -6.8, "upper_mark_eV": -2.1}, "Ge 4s": {"electrons_per_atom": 1.4, "centre_eV": -9.56, "lower_mark_eV": -11.7, "upper_mark_eV": -3.7}, "Ge 4p": {"electrons_per_atom": 2.7, "centre_eV": -4.42, "lower_mark_eV": -8.2, "upper_mark_eV": -1.3}, "Si 3p": {"electrons_per_atom": 2.7, "centre_eV": -4.5, "lower_mark_eV": -8.6, "upper_mark_eV": -1.4}}, "states_at_the_fermi_level_per_eV_per_atom": 0.2, "mean_states_per_eV_per_atom_in_ranges_from_the_fermi_level": {"−1.5 to 0 eV": 0.36, "−0.3 to 0 eV": 0.2, "0 to 0.3 eV": 0.23, "0 to 1.5 eV": 0.38}, "shares_at_the_fermi_level_percent": {"Mo 4d": 40, "Pt 5d": 21, "Ge 4p": 19, "Si 3p": 8, "Ge 4s": 4, "the rest": 8}, "states_at_the_fermi_level_per_eV_per_atom_of_its_element": {"Mo 4d": 0.48, "Pt 5d": 0.13, "Ge 4s": 0.026, "Ge 4p": 0.11, "Si 3p": 0.099}}, "structure": {"cell": {"a": 3.584, "b": 9.295, "c": 5.582}, "sites": [["Mo", "2a", 0, 0.1077, 0], ["Pt", "2a", 0, 0.2138, 0.4865], ["Pt", "2b", 0.5, 0.4654, 0.5002], ["Ge", "2a", 0, 0.3754, 0.8389], ["Ge", "2b", 0.5, 0.0637, 0.6745], ["Si", "2b", 0.5, 0.2785, 0.1901]], "relaxed_in": "r²SCAN", "starting_structure": "a calculated one from the Open Quantum Materials Database"}, "ground_state": {"method": "r²SCAN", "program": "our DFT code", "energy_above_hull_meV_per_atom": 8, "magnetic_order": "none"}, "notes_on_the_results": {"notes": ["Within 1.5 eV of the Fermi level the density of states, per eV and atom and averaged over about 0.1 eV, is highest (0.70) at −1.25 eV. Within 1.5 eV of the Fermi level it is lowest (0.20) at −0.15 eV."]}, "run_times": {"this_property": ["Our DFT code, r²SCAN single point with density of states (12 atoms, 280 k-points, 1,512-point k-mesh for the density of states): 79 s on 16 vCPUs (Intel Xeon)."]}}